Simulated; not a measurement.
{"step": "NiN* → Ni* + N*", "face": "NiAl(100)", "about": "Part of a network of reactions for the thermal atomic layer deposition of NiAl on itself. The slab was cut from the crystal at rev-vdW-DF2's lattice (a = 2.881 Å), and is 8.6 Å thick, with its lowest 57% of atoms held and Al outermost. In rev-vdW-DF2 its surface energy is 26% above that of the lowest face that was tried, (110), at chemical potentials midway between those of the film's equilibria with its two neighbouring solids. In rev-vdW-DF2's tests of this slab with Cl, CO and an adatom, a finer k-mesh than the energies' moved an energy of adsorption by up to 0.02 eV (1.4%), a wider cell (where the site was the same) by 0.007 eV (0.4%), and more held layers by 0.03 eV (1.9%), where the percentages are of those energies' mean size.", "method": "Plane-wave PAW DFT in our DFT code. rev-vdW-DF2 made the structures and vibrations, from starts that learned potentials proposed, and r²SCAN+rVV10, optB88-vdW and RPBE are single points on those structures. optB88-vdW is close kin to rev-vdW-DF2, so their agreement shows little, and RPBE has no dispersion, so it binds large fragments too weakly. A star marks what is adsorbed. Each fragment is alone in its cell on a clean face, where a film that grows is crowded and rough. Energies are electronic, with no zero-point energy unless they say so. The slab is Al48Ni36, with its lowest 48 atoms held, in a cell of 1.00 nm² by 22.5 Å, with a dipole correction. Its k-mesh is 2×2 shifted for structures and 3×3 shifted for energies, which are extrapolated from a Gaussian smearing of 0.2 eV. Each energy had a search for lower electronic states. rev-vdW-DF2's also tested for a magnet, and the other methods have spin only where it found one. Wavenumbers are with the slab held still, so by the reduced mass the stretch of a bond to one of its atoms is too low, by up to about half where that atom is much the lighter. Reactants and products are each at their lowest found, and apart, from runs that aren't among those timed here. Atoms count as bonded within 1.22 times the sum of their covalent radii plus 0.1 Å, and hollows of different stacking aren't told apart.", "search": "The learned potential PET-MAD began 18 scans and 40 guesses with the bonds half made, and refined the lowest, which it also tried at 24 other places. Another learned potential climbed from 32 copies of the lowest tops. DFT tried 1 of the lowest paths, and a lower one may exist. Moves between sites and conformers are taken to be faster than the step. One calculator jumped between all these structures, which is the likely cause of any warning on its trajectory's energy.", "known_errors": ["Against 15 barriers of small molecules on Ru, Rh, Ir and NiAl, derived from measurements (three are those of functionals that match molecular beams, one of them RPBE), the mean absolute error was 0.41 eV (46% of the mean size) in rev-vdW-DF2, 0.50 (55%) in r²SCAN+rVV10, 0.35 (39%) in optB88-vdW and 0.16 (18%) in RPBE. On average rev-vdW-DF2 put the 7 from the gas 0.56 eV (77%) too low, the 5 splittings on the surface 0.29 eV (31%) too low and the 3 recombinations 0.28 eV (22%) too high. In rev-vdW-DF2, 29 differences between them of over 0.2 eV (0.87 on average) were 58% off, and 86% had the right sign. So rev-vdW-DF2 missed our pass mark (0.2 eV and 25%, with differences under 50% off and 85% right in sign). RPBE met it. Trends between faces are barely tested. No measured case had a halogen, a precursor or a large ligand, or was on Mo or a silicide.", "In all 26 whole reactions that were checked against tabulated enthalpies (of metal halides, carbonyls and RuO₄), all four methods put the way from the gaseous precursor to the film too far uphill, by a mean 1.6 to 1.9 eV a molecule (47% to 57% of the mean size). Their spread doesn't show this error, and how it's shared among the steps is unknown.", "A random 162 steps were searched again on PET-MAD alone, about three times as hard and from another seed. In rev-vdW-DF2 its top was over 0.1 eV lower (about 14% of a typical barrier) in 24, and that much higher in 11. Only 10 of the lower ones were converged saddles that lead to the products, and those were at most 0.5 eV lower.", "As a test of the program alone, VASP made r²SCAN+rVV10 single points on the same structures for 1099 steps of smaller fragments without spin. Its barriers differed from our DFT code's by a mean 0.004 eV (0.6% of their mean size), and by at most 0.03."], "outcome": "The top is a saddle that was converged on DFT's forces, with a negative curvature along its mode. DFT relaxations from its two sides gave the structures before and after it. Those could stop at 0.05 eV/Å, so either may be a shelf and no true minimum.", "top_above_the_reactants_eV": {"rev-vdW-DF2": 0.16, "r²SCAN+rVV10": 0.22, "optB88-vdW": 0.2, "RPBE": 0.23, "range": "0.07 eV, 35% of their mean size (0.06 eV without RPBE)"}, "reaction_energy_eV": {"rev-vdW-DF2": -1.0, "r²SCAN+rVV10": -0.99, "optB88-vdW": -0.99, "RPBE": -0.91, "range": "0.09 eV, 9% of their mean size (0.01 eV without RPBE)", "signs": "agree"}, "rates": {"about": "By transition-state theory, at kT/h over the highest in free energy of the top and the two sides, with no tunnelling, diffusion or count of equivalent paths. Where two fragments meet, a constant is per site, and is to be multiplied by both coverages. The adsorbate's atoms vibrate harmonically on a rigid slab, with imaginary modes and those under 50 cm⁻¹ raised to that, which understates the entropy of what is loosely bound.", "°C": [200, 300, 400], "forward": {"rev-vdW-DF2_zero_point_change_to_the_top_eV": -0.03, "rev-vdW-DF2_prefactor_over_the_top_at_300_°C_per_s": "3.5e+12", "log10_rate_constant_per_s": {"rev-vdW-DF2": [11.1, 11.4, 11.6], "r²SCAN+rVV10": [10.5, 10.9, 11.2], "optB88-vdW": [10.7, 11.0, 11.3], "RPBE": [10.4, 10.8, 11.1], "range": [0.7, 0.6, 0.5], "range_without_RPBE": [0.6, 0.5, 0.4]}}, "backward": {"rev-vdW-DF2_zero_point_change_to_the_top_eV": -0.01, "rev-vdW-DF2_prefactor_over_the_top_at_300_°C_per_s": "4.8e+12", "log10_rate_constant_per_s": {"rev-vdW-DF2": [0.4, 2.6, 4.1], "r²SCAN+rVV10": [-0.1, 2.2, 3.8], "optB88-vdW": [0.1, 2.3, 3.9], "RPBE": [0.6, 2.7, 4.2], "range": [0.7, 0.5, 0.4], "range_without_RPBE": [0.5, 0.4, 0.3]}}}, "in_rev-vdW-DF2": {"apart": {"NiN*": "Ni to 4 Al; N to 2 Al", "Ni*": "Ni to 4 Al", "N*": "N to 4 Al and 1 Ni"}, "along_the_path": {"before": {"eV_against_the_top_on_the_structures_mesh": -0.14, "parting_Ni1–N2_Å": 1.81, "bonded": "Ni to 4 Al and 1 Ni; N to 2 Al"}, "top": {"eV_against_the_top_on_the_structures_mesh": 0.0, "parting_Ni1–N2_Å": 2.02, "bonded": "Ni to 4 Al and 1 Ni; N to 2 Al"}, "after": {"eV_against_the_top_on_the_structures_mesh": -0.78, "parting_Ni1–N2_Å": 3.17, "bonded": "Ni to 4 Al and 1 Ni; N to 4 Al and 1 Ni"}}, "at_the_top": {"bonds_to_the_slab_Å": {"Ni1–Al(s)": [2.35, 2.35, 2.37, 2.37], "Ni1–Ni(s)": [2.69], "N2–Al(s)": [1.89, 1.89]}, "own_bonds_Å": {"Ni1–N2": 2.02}, "bader_charge_e": -3.0, "bader_charges_e": {"Ni1": -1.18, "N2": -1.83}, "work_function_eV": {"clean": 4.22, "with_it": 4.42}, "d_band_centre_of_the_bonded_atoms_when_clean_eV": -1.98, "largest_move_of_a_slab_atom_Å": 0.2, "wavenumbers_cm-1": "129i 173 183 201 443 494", "structure_Å": "Ni1 0.00 0.00 1.20; N2 -1.67 1.11 0.92; Ni(s) 0.17 -0.11 -1.49; Al(s) -0.29 1.98 -0.04; Al(s) -1.94 -0.49 -0.04; Al(s) 0.56 -2.03 0.13; Al(s) 2.09 0.26 0.13"}}, "run_times": ["a search for a fragment's poses with the learned potential PET-MAD (86 atoms): 161 s on 16 vCPUs (AMD EPYC).", "a search for a step's saddles with the learned potential PET-MAD (86 atoms): 368 s on 16 vCPUs (Intel Xeon).", "rev-vdW-DF2 search for a saddle and its ends in our DFT code, with the learned potential PET-MAD choosing the steps, 2 runs (86 atoms): 193 to 267 s each on 16 vCPUs (AMD EPYC).", "rev-vdW-DF2 relaxation of a slab in our DFT code (84 atoms): 53 s on 16 vCPUs (Intel Xeon).", "rev-vdW-DF2 single point on a slab in our DFT code, with a search for lower electronic states, 3 runs (84 to 86 atoms): 33 to 213 s each on 16 vCPUs (AMD EPYC, Intel Xeon).", "r²SCAN+rVV10 single point on a slab in our DFT code, with a search for lower electronic states, 2 runs (84 to 86 atoms): 94 to 131 s each on 16 vCPUs (AMD EPYC).", "optB88-vdW single point on a slab in our DFT code, with a search for lower electronic states, 2 runs (84 to 86 atoms): 44 s each on 16 vCPUs (AMD EPYC).", "RPBE single point on a slab in our DFT code, with a search for lower electronic states, 2 runs (84 to 86 atoms): 25 to 43 s each on 16 vCPUs (AMD EPYC, Intel Xeon).", "searches for saddles and their ends with a learned potential, and not DFT (86 atoms): 23 s on one shared H100.", "rev-vdW-DF2 force constants of an adsorbate by finite differences in our DFT code (86 atoms): 366 s on 16 vCPUs (Intel Xeon)."]}